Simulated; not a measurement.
{"formula": "TiGe2", "space_group": "Cmcm", "property": "plasma frequency and Fermi velocity", "method": {"name": "r²SCAN", "program": "The DFT code and BoltzTraP2 26.3.1", "known_error": "In our tests on 28 metals, its plasma frequencies missed the measured ones by 13% in the median and were mostly too high, most of all in the magnets Fe and FeSn, at 1.7 and 2.6 times the measured."}, "notes": ["BoltzTraP2 interpolated the bands from 2410 irreducible k-points. The sums over the Fermi surface are at 300 K, without spin–orbit coupling. The plasma frequency is Drude's, unscreened. All electrons are taken to have one mean free path λ, which isn't calculated. Correlations that make electrons heavier are left out."], "values": {"plasma_frequency_eV": 2.96, "rms_fermi_velocity_1e5_m_per_s": 4.49, "resistivity_times_mean_free_path_1e-16_ohm_m2": 26.7, "lowest_plasma_frequency_eV": 1.91, "highest_plasma_frequency_eV": 3.43, "resistivity_times_mean_free_path_along_best_axis_1e-16_ohm_m2": 20.4, "resistivity_times_mean_free_path_along_worst_axis_1e-16_ohm_m2": 50.4}, "structure": {"cell": {"a": 3.657, "b": 14.356, "c": 3.674}, "sites": [["Ti", "4c", 0, 0.1063, 0.25], ["Ge", "4c", 0, 0.4387, 0.25], ["Ge", "4c", 0, 0.7497, 0.25]], "relaxed_in": "r²SCAN", "starting_structure": "a calculated one from the Open Quantum Materials Database"}, "ground_state": {"method": "r²SCAN", "program": "dft", "energy_above_hull_meV_per_atom": 39, "magnetic_order": "none"}, "notes_on_the_results": {"notes": ["The plasma frequency is 3.43 eV along c, 3.32 along a and 1.91 along b, with a root mean square of 2.96.", "The resistivity times λ is 20.4 × 10⁻¹⁶ Ω m² along c, 22.9 along a and 50.4 along b, with a harmonic mean of 26.7."]}, "run_times": {"this_property": ["r²SCAN single point with band energies (6 atoms, 540 k-points, bands at 152 k-points): 19 s on 4 vCPUs (AMD EPYC).", "r²SCAN single point with band energies, 6 runs (6 atoms, 540 k-points): from 6 s (bands at 320 k-points) to 20 s (bands at 2,410 k-points) on 16 vCPUs (AMD EPYC), summing to 62 s.", "BoltzTraP2, band interpolation and Boltzmann transport, 4 runs (6 atoms, 4 bands): from 4 s (152 irreducible k-points) to 35 s (2,410 irreducible k-points) on 4 vCPUs (AMD EPYC), summing to 49 s.", "Together these used 21 vCPU-minutes."]}}